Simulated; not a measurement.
{"material": "VN on diamond(001)", "family": "contacts to diamond", "design": {"semiconductor": "diamond", "face": "(001)", "contact": "VN", "termination": null}, "name": "VN on diamond(001)", "semiconductor": "diamond", "semiconductor_face": "(001)", "contact": "VN", "contact_structure": "rock salt", "contact_space_group": "Fm-3m", "spin": "none, so any magnetic order is left out", "terminating_element": null, "segregated_element": null, "method": "Periodic cells of alternating semiconductor and contact, each with two interfaces and its own orientation of the contact, which takes the strain. The learned potential PET-MAD chose each cell's endings and arrangement. Our DFT code then relaxed all but the semiconductor's middle in r²SCAN (PAW, 480 eV). A barrier joins r²SCAN's Fermi level to the bulk's HSE06 band edges through the electrostatic potential in that middle, with spin–orbit coupling in the valence edge. It and the interface energy are means of the cell's two interfaces. The interface energy is against the bulk semiconductor and the strained contact, whose strain energy is the learned potential's, at the chemical potentials given, which are in the middle of any range that is left free, and against the pure element for any added atoms. That with no reservoir has each cell at the potentials that favour it least, of those that the two crystals allow. A relaxation has settled once its forces are under 0.12 eV/Å and the next step promises under 0.03 eV, or once they are under 0.35 eV/Å and two steps have gained under 0.03 eV.", "check_against_measurements": {"summary": "This method failed its comparison with measurements on such contacts. Against published hole barriers of 38 contacts on bare or terminated diamond, it was 0.62 eV off (root mean square), and 0.31 eV too high on average. The difference between two contacts or terminations was 0.66 eV off, which ties with the 0.67 eV of predicting none. Compounds and interface energies are unchecked. That comparison came before terminated faces were made to keep their order, and a rerun of most of those cases was no better. The calculated gap is 5.30 eV, against a measured 5.47 (as quoted by Baumann and Nemanich, Journal of Applied Physics 83, 2072, 1998). So these values are this method's, and aren't known to be a real contact's.", "properties": {}}, "notes": ["every interface is clean and at 0 K; the search lets the outer 3 to 4 Å of each crystal mix, which for a reactive metal can take up most or all of the contact, as that may be only 11 Å thick", "the search is short and can miss the lowest arrangement, and the barriers have no image lowering or band bending", "the k-mesh is shifted to leave out the zone's centre, so states at a band's very edge aren't sampled; a negative barrier means that the Fermi level lies in the band, and its size is rough", "VASP supplied the band edges' small steps from the k-mesh to the true extrema, and the spin–orbit shift"], "caution": "Some of these results are doubtful; see the notes after them.", "electron_barrier_eV": 4.34, "hole_barrier_eV": 0.96, "hse06_band_gap_eV": 5.3, "interface_energy_J_per_m2": 3.64, "interface_energy_with_no_reservoir_J_per_m2": 4.68, "values_are": "means over the cells", "cells_without_a_result": 0, "barrier_standard_error_eV": 0.08, "barrier_standard_error_is": "from these cells' scatter", "chemical_potentials_against_the_elements_eV": {"C": 0.0, "V": -1.15, "N": -1.15}, "cells": [{"contact_face": "(111)", "contact_strains_percent": [0.3, -0.7], "area_angstrom2": 50.7, "formula": "C144N35V40", "electron_barrier_eV": 4.44, "hole_barrier_eV": 0.86, "interface_energy_J_per_m2": 3.66, "k_mesh": [6, 4, 1], "largest_force_eV_per_angstrom": 0.272, "relaxation_settled": true, "thickest_mixed_layer_angstrom": 0.0, "contact_atoms": 75, "contact_atoms_over_3.6_angstrom_from_the_semiconductors": 49, "structure_from_the_learned_potential": {"lattice_angstrom": [[-5.035, 0.0, 0.0], [-2.518, -10.071, 0.0], [-0.614, 4.843, 30.137]], "species": ["V", "V", "V", "V", "V", "V", "V", "N", "N", "N", "N", "N", "N", "N", "V", "V", "V", "V", "V", "V", "C", "C", "C", "C", "C", "C", "C", "C", "C", "C", "C", "C", "C", "C", "C", "C", "C", "C", "C", "C", "C", "C", "C", "C", "C", "C", "C", "C", "C", "C", "C", "C", "C", "C", "C", "C", "C", "C", "C", "C", "C", "C", "C", "C", "C", "C", "C", "C", "C", "C", "C", "C", "C", "C", "C", "C", "C", "C", "C", "C", "C", "C", "C", "C", "C", "C", "C", "C", "C", "C", "C", "C", "C", "C", "C", "C", "C", "C", "C", "C", "C", "C", "C", "C", "C", "C", "C", "C", "C", "C", "C", "C", "C", "C", "C", "C", "C", "C", "C", "C", "C", "C", "C", "C", "C", "C", "C", "C", "C", "C", "C", "C", "C", "C", "C", "C", "C", "C", "C", "C", "C", "C", "C", "C", "C", "C", "C", "C", "C", "C", "C", "C", "C", "C", "C", "C", "C", "C", "C", "C", "C", "C", "C", "C", "V", "V", "V", "V", "V", "V", "N", "N", "N", "N", "N", "N", "N", "V", "V", "V", "V", "V", "V", "V", "N", "N", "N", "N", "N", "N", "N", "V", "V", "V", "V", "V", "V", "V", "N", "N", "N", "N", "N", "N", "N", "V", "V", "V", "V", "V", "V", "V", "N", "N", "N", "N", "N", "N", "N"], "cartesian_positions_angstrom": [[-2.216, -3.198, -11.106], [-2.243, -5.866, -11.034], [-4.787, -1.51, -11.054], [-4.527, -4.533, -11.084], [-2.305, -8.856, -10.966], [-4.538, -7.455, -10.994], [-2.027, -0.115, -10.998], [-5.556, -8.812, -9.906], [-2.96, -1.588, -9.868], [-5.458, -5.958, -9.87], [-5.545, -3.091, -9.86], [-3.024, -7.349, -9.836], [-0.551, -0.17, -9.763], [-3.008, -4.432, -9.765], [-6.362, -7.39, -8.937], [-3.858, -0.148, -8.92], [-3.793, -2.877, -8.759], [-1.254, -4.638, -8.751], [-3.685, -5.821, -8.648], [-1.17, -1.73, -8.65], [-2.584, -2.536, -7.127], [-5.104, -5.028, -7.117], [-4.995, -2.506, -7.097], [-2.463, -5.059, -7.1], [-5.468, -7.533, -7.06], [-2.952, -0.037, -7.064], [-2.075, -7.534, -7.032], [-4.596, -0.018, -7.028], [-5.116, -8.824, -6.276], [-2.446, -8.811, -6.263], [-2.515, -3.79, -6.263], [-5.038, -3.776, -6.254], [-2.569, -1.284, -6.252], [-5.079, -6.281, -6.25], [-4.978, -1.266, -6.23], [-2.459, -6.286, -6.229], [-3.776, -8.812, -5.432], [-3.769, -6.322, -5.374], [-1.258, -1.229, -5.38], [-1.262, -3.755, -5.34], [-3.773, -3.804, -5.346], [-3.771, -1.308, -5.276], [-6.287, -6.258, -5.274], [-6.296, -8.814, -5.268], [-3.775, -10.061, -4.486], [-3.779, -7.562, -4.485], [-3.78, -5.048, -4.457], [-1.252, -2.501, -4.47], [-1.255, -5.012, -4.434], [-3.779, -2.55, -4.424], [-3.78, -0.017, -4.42], [-6.297, -7.552, -4.419], [-5.036, -10.071, -3.561], [-5.036, -7.553, -3.561], [-5.036, -5.036, -3.561], [-2.518, -10.071, -3.561], [-2.518, -7.553, -3.561], [-2.518, -5.036, -3.561], [-2.518, -2.518, -3.561], [-5.036, -2.518, -3.561], [-5.036, -8.812, -2.67], [-5.036, -6.294, -2.67], [-5.036, -3.777, -2.67], [-2.518, -8.812, -2.67], [-2.518, -6.294, -2.67], [-2.518, -3.777, -2.67], [-2.518, -1.259, -2.67], [-5.036, -1.259, -2.67], [-1.259, -1.259, -1.78], [-3.777, -8.812, -1.78], [-3.777, -6.294, -1.78], [-3.777, -1.259, -1.78], [-6.294, -8.812, -1.78], [-6.294, -6.294, -1.78], [-1.259, -3.777, -1.78], [-3.777, -3.777, -1.78], [-3.777, -10.071, -0.89], [-3.777, -7.553, -0.89], [-3.777, -5.036, -0.89], [-3.777, 0.0, -0.89], [-6.294, -7.553, -0.89], [-6.294, -5.036, -0.89], [-1.259, -2.518, -0.89], [-3.777, -2.518, -0.89], [-5.036, -2.518, 0.0], [-2.518, -10.071, 0.0], [-2.518, -7.553, 0.0], [-2.518, -2.518, 0.0], [-5.036, -10.071, 0.0], [-5.036, -7.553, 0.0], [-5.036, -5.036, 0.0], [-2.518, -5.036, 0.0], [-5.036, -1.259, 0.89], [-2.518, -8.812, 0.89], [-2.518, -6.294, 0.89], [-2.518, -1.259, 0.89], [-5.036, -8.812, 0.89], [-5.036, -6.294, 0.89], [-5.036, -3.777, 0.89], [-2.518, -3.777, 0.89], [-3.777, -3.777, 1.78], [-3.777, -1.259, 1.78], [-6.294, -8.812, 1.78], [-1.259, -3.777, 1.78], [-1.259, -1.259, 1.78], [-3.777, -8.812, 1.78], [-3.777, -6.294, 1.78], [-6.294, -6.294, 1.78], [-3.777, -2.518, 2.67], [-6.294, -10.071, 2.67], [-6.294, -7.553, 2.67], [-1.259, -2.518, 2.67], [-3.777, -10.071, 2.67], [-3.777, -7.553, 2.67], [-3.777, -5.036, 2.67], [-1.259, -5.036, 2.67], [-2.518, -5.036, 3.561], [-2.518, -2.518, 3.561], [-5.036, -10.071, 3.561], [-5.036, -5.036, 3.561], [-5.036, -2.518, 3.561], [-2.518, -10.071, 3.561], [-2.518, -7.553, 3.561], [-5.036, -7.553, 3.561], [-5.029, -6.3, 4.449], [-2.517, -8.809, 4.448], [-2.526, -6.297, 4.446], [-2.529, -3.777, 4.456], [-5.037, -8.803, 4.446], [-5.031, -1.258, 4.458], [-5.032, -3.777, 4.45], [-2.524, -1.26, 4.452], [-1.261, -3.785, 5.318], [-1.264, -1.251, 5.317], [-3.777, -8.79, 5.326], [-6.296, -6.319, 5.314], [-3.773, -6.29, 5.36], [-6.293, -8.822, 5.362], [-3.784, -3.77, 5.381], [-3.778, -1.27, 5.391], [-6.305, -5.085, 6.166], [-1.264, -2.516, 6.175], [-3.776, -10.028, 6.176], [-3.772, -7.544, 6.238], [-6.287, -7.566, 6.232], [-3.779, -5.01, 6.269], [-3.781, -0.019, 6.275], [-3.776, -2.524, 6.335], [-5.096, -5.058, 7.121], [-2.571, -10.069, 7.138], [-2.471, -5.056, 7.145], [-4.988, -10.048, 7.148], [-2.511, -7.571, 7.152], [-5.03, -7.548, 7.159], [-5.113, -2.53, 7.169], [-2.445, -2.527, 7.183], [-5.482, -3.813, 7.927], [-0.444, -1.251, 7.932], [-2.088, -1.238, 7.964], [-2.083, -3.807, 7.965], [-5.076, -6.282, 7.997], [-2.569, -8.831, 7.999], [-2.46, -6.311, 8.011], [-4.96, -8.803, 8.026], [-3.851, -5.538, 9.532], [-6.362, -9.619, 9.554], [-6.293, -6.696, 9.641], [-3.731, -8.448, 9.678], [-1.172, -3.96, 9.834], [-1.164, -1.12, 9.843], [-4.551, -6.899, 10.672], [-4.502, -3.998, 10.705], [-7.016, -8.247, 10.722], [-4.505, -1.073, 10.734], [-4.618, -9.781, 10.747], [-2.09, -5.394, 10.755], [-1.996, -2.546, 10.786], [-3.0, -3.892, 11.877], [-2.996, -1.209, 11.882], [-5.244, -2.547, 11.873], [-2.872, -9.668, 11.888], [-5.299, -5.439, 11.942], [-2.976, -6.95, 11.918], [-5.267, -8.268, 11.958], [-1.165, -1.116, 13.068], [-6.201, -9.731, 13.141], [-3.689, -8.311, 13.21], [-1.163, -3.964, 13.096], [-3.664, -2.551, 13.206], [-6.253, -6.889, 13.051], [-3.661, -5.434, 13.129], [-4.617, -4.102, 14.321], [-1.911, -2.495, 14.414], [-4.664, -1.085, 14.347], [-4.668, -6.813, 14.312], [-1.841, -5.442, 14.276], [-4.419, -9.882, 14.369], [-6.949, -8.213, 14.432], [-5.238, -2.583, 15.528], [-2.876, -1.053, 15.514], [-2.778, -9.72, 15.549], [-5.338, -5.421, 15.606], [-2.817, -4.035, 15.462], [-5.284, -8.325, 15.544], [-2.88, -6.801, 15.428], [-3.551, -5.524, 16.779], [-1.204, -3.873, 16.673], [-3.436, -2.557, 16.618], [-3.514, -8.239, 16.679], [-6.261, -6.899, 16.644], [-1.165, -1.206, 16.6], [-6.171, -9.661, 16.845], [-4.462, -3.98, 17.835], [-1.959, -2.52, 17.954], [-4.474, -1.146, 17.858], [-4.521, -6.882, 17.898], [-1.934, -5.381, 17.917], [-4.396, -9.741, 17.875], [-7.016, -8.22, 17.962]]}, "structure_relaxed_in_r2scan": {"lattice_angstrom": [[-5.035, 0.0, 0.0], [-2.518, -10.071, 0.0], [-0.638, 4.827, 30.116]], "species": ["V", "V", "V", "V", "V", "V", "V", "N", "N", "N", "N", "N", "N", "N", "V", "V", "V", "V", "V", "V", "C", "C", "C", "C", "C", "C", "C", "C", "C", "C", "C", "C", "C", "C", "C", "C", "C", "C", "C", "C", "C", "C", "C", "C", "C", "C", "C", "C", "C", "C", "C", "C", "C", "C", "C", "C", "C", "C", "C", "C", "C", "C", "C", "C", "C", "C", "C", "C", "C", "C", "C", "C", "C", "C", "C", "C", "C", "C", "C", "C", "C", "C", "C", "C", "C", "C", "C", "C", "C", "C", "C", "C", "C", "C", "C", "C", "C", "C", "C", "C", "C", "C", "C", "C", "C", "C", "C", "C", "C", "C", "C", "C", "C", "C", "C", "C", "C", "C", "C", "C", "C", "C", "C", "C", "C", "C", "C", "C", "C", "C", "C", "C", "C", "C", "C", "C", "C", "C", "C", "C", "C", "C", "C", "C", "C", "C", "C", "C", "C", "C", "C", "C", "C", "C", "C", "C", "C", "C", "C", "C", "C", "C", "C", "C", "V", "V", "V", "V", "V", "V", "N", "N", "N", "N", "N", "N", "N", "V", "V", "V", "V", "V", "V", "V", "N", "N", "N", "N", "N", "N", "N", "V", "V", "V", "V", "V", "V", "V", "N", "N", "N", "N", "N", "N", "N", "V", "V", "V", "V", "V", "V", "V", "N", "N", "N", "N", "N", "N", "N"], "cartesian_positions_angstrom": [[-2.238, -3.114, -11.114], [-2.259, -5.849, -10.963], [-4.775, -1.592, -10.886], [-4.597, -4.474, -10.991], [-2.336, -8.803, -11.0], [-4.548, -7.39, -11.002], [-2.054, -0.096, -11.007], [-5.591, -8.786, -9.906], [-2.924, -1.563, -9.831], [-5.466, -5.935, -9.821], [-5.616, -3.061, -9.774], [-3.048, -7.35, -9.828], [-0.575, -0.088, -9.796], [-3.032, -4.399, -9.72], [-6.384, -7.361, -8.975], [-3.899, -0.14, -8.976], [-3.822, -2.858, -8.762], [-1.26, -4.589, -8.755], [-3.692, -5.851, -8.652], [-1.23, -1.58, -8.647], [-2.553, -2.531, -7.109], [-5.079, -5.025, -7.111], [-5.03, -2.5, -7.092], [-2.51, -5.059, -7.088], [-5.487, -7.521, -7.062], [-2.948, -0.043, -7.069], [-2.053, -7.529, -7.042], [-4.577, -0.037, -7.042], [-5.11, -8.816, -6.297], [-2.42, -8.819, -6.277], [-2.527, -3.788, -6.261], [-5.051, -3.771, -6.266], [-2.568, -1.288, -6.243], [-5.086, -6.272, -6.249], [-4.984, -1.279, -6.231], [-2.467, -6.286, -6.23], [-3.771, -8.819, -5.452], [-3.78, -6.323, -5.378], [-1.258, -1.238, -5.376], [-1.264, -3.77, -5.338], [-3.789, -3.785, -5.341], [-3.774, -1.311, -5.279], [-6.292, -6.242, -5.281], [-6.277, -8.816, -5.28], [-3.777, -10.068, -4.491], [-3.777, -7.568, -4.494], [-3.778, -5.05, -4.47], [-1.261, -2.508, -4.467], [-1.26, -5.013, -4.427], [-3.778, -2.541, -4.428], [-3.775, -0.014, -4.425], [-6.292, -7.541, -4.427], [-5.036, -10.071, -3.561], [-5.036, -7.553, -3.561], [-5.036, -5.036, -3.561], [-2.518, -10.071, -3.561], [-2.518, -7.553, -3.561], [-2.518, -5.036, -3.561], [-2.518, -2.518, -3.561], [-5.036, -2.518, -3.561], [-5.036, -8.812, -2.67], [-5.036, -6.294, -2.67], [-5.036, -3.777, -2.67], [-2.518, -8.812, -2.67], [-2.518, -6.294, -2.67], [-2.518, -3.777, -2.67], [-2.518, -1.259, -2.67], [-5.036, -1.259, -2.67], [-1.259, -1.259, -1.78], [-3.777, -8.812, -1.78], [-3.777, -6.294, -1.78], [-3.777, -1.259, -1.78], [-6.294, -8.812, -1.78], [-6.294, -6.294, -1.78], [-1.259, -3.777, -1.78], [-3.777, -3.777, -1.78], [-3.777, -10.071, -0.89], [-3.777, -7.553, -0.89], [-3.777, -5.036, -0.89], [-3.777, 0.0, -0.89], [-6.294, -7.553, -0.89], [-6.294, -5.036, -0.89], [-1.259, -2.518, -0.89], [-3.777, -2.518, -0.89], [-5.036, -2.518, 0.0], [-2.518, -10.071, 0.0], [-2.518, -7.553, 0.0], [-2.518, -2.518, 0.0], [-5.036, -10.071, 0.0], [-5.036, -7.553, 0.0], [-5.036, -5.036, 0.0], [-2.518, -5.036, 0.0], [-5.036, -1.259, 0.89], [-2.518, -8.812, 0.89], [-2.518, -6.294, 0.89], [-2.518, -1.259, 0.89], [-5.036, -8.812, 0.89], [-5.036, -6.294, 0.89], [-5.036, -3.777, 0.89], [-2.518, -3.777, 0.89], [-3.777, -3.777, 1.78], [-3.777, -1.259, 1.78], [-6.294, -8.812, 1.78], [-1.259, -3.777, 1.78], [-1.259, -1.259, 1.78], [-3.777, -8.812, 1.78], [-3.777, -6.294, 1.78], [-6.294, -6.294, 1.78], [-3.777, -2.518, 2.67], [-6.294, -10.071, 2.67], [-6.294, -7.553, 2.67], [-1.259, -2.518, 2.67], [-3.777, -10.071, 2.67], [-3.777, -7.553, 2.67], [-3.777, -5.036, 2.67], [-1.259, -5.036, 2.67], [-2.518, -5.036, 3.561], [-2.518, -2.518, 3.561], [-5.036, -10.071, 3.561], [-5.036, -5.036, 3.561], [-5.036, -2.518, 3.561], [-2.518, -10.071, 3.561], [-2.518, -7.553, 3.561], [-5.036, -7.553, 3.561], [-5.03, -6.298, 4.444], [-2.513, -8.809, 4.445], [-2.519, -6.299, 4.445], [-2.523, -3.774, 4.454], [-5.04, -8.809, 4.441], [-5.029, -1.26, 4.455], [-5.032, -3.774, 4.455], [-2.526, -1.262, 4.454], [-1.263, -3.786, 5.318], [-1.262, -1.25, 5.313], [-3.778, -8.791, 5.312], [-6.292, -6.318, 5.314], [-3.774, -6.283, 5.356], [-6.29, -8.824, 5.354], [-3.776, -3.764, 5.385], [-3.777, -1.273, 5.387], [-6.3, -5.087, 6.164], [-1.263, -2.517, 6.172], [-3.781, -10.021, 6.166], [-3.767, -7.548, 6.222], [-6.29, -7.563, 6.223], [-3.775, -5.009, 6.265], [-3.776, -0.026, 6.263], [-3.776, -2.519, 6.348], [-5.091, -5.054, 7.113], [-2.569, -10.055, 7.116], [-2.468, -5.058, 7.135], [-4.988, -10.044, 7.136], [-2.509, -7.563, 7.15], [-5.026, -7.547, 7.144], [-5.124, -2.517, 7.175], [-2.432, -2.517, 7.182], [-5.492, -3.811, 7.932], [-0.46, -1.226, 7.935], [-2.069, -1.223, 7.951], [-2.073, -3.81, 7.956], [-5.053, -6.279, 7.972], [-2.522, -8.834, 7.982], [-2.478, -6.304, 7.995], [-4.99, -8.797, 7.999], [-3.897, -5.435, 9.524], [-6.402, -9.663, 9.555], [-6.32, -6.691, 9.643], [-3.778, -8.411, 9.647], [-1.18, -3.943, 9.866], [-1.204, -1.096, 9.867], [-4.55, -6.871, 10.597], [-4.525, -3.949, 10.729], [-7.024, -8.213, 10.671], [-4.529, -1.08, 10.724], [-4.641, -9.758, 10.698], [-2.09, -5.363, 10.724], [-1.992, -2.524, 10.803], [-3.012, -3.891, 11.898], [-3.035, -1.13, 11.913], [-5.23, -2.503, 11.895], [-2.887, -9.637, 11.828], [-5.278, -5.453, 11.901], [-2.989, -6.854, 11.875], [-5.288, -8.28, 11.901], [-1.192, -1.061, 13.031], [-6.228, -9.71, 13.107], [-3.696, -8.266, 13.158], [-1.145, -3.951, 13.075], [-3.671, -2.522, 13.217], [-6.252, -6.892, 13.039], [-3.643, -5.401, 13.119], [-4.639, -4.121, 14.382], [-1.897, -2.465, 14.353], [-4.731, -1.109, 14.346], [-4.674, -6.674, 14.296], [-1.755, -5.408, 14.275], [-4.447, -9.847, 14.376], [-7.008, -8.227, 14.465], [-5.273, -2.578, 15.55], [-2.888, -1.04, 15.487], [-2.792, -9.749, 15.559], [-5.384, -5.419, 15.69], [-2.827, -3.992, 15.42], [-5.273, -8.272, 15.464], [-2.856, -6.78, 15.423], [-3.552, -5.438, 16.648], [-1.273, -3.872, 16.732], [-3.431, -2.517, 16.602], [-3.601, -8.258, 16.603], [-6.273, -6.964, 16.702], [-1.221, -1.204, 16.661], [-6.133, -9.567, 16.774], [-4.509, -3.942, 17.801], [-2.001, -2.487, 17.998], [-4.491, -1.071, 17.89], [-4.513, -6.862, 17.904], [-2.008, -5.418, 17.92], [-4.44, -9.723, 17.896], [-7.112, -8.243, 17.955]]}}, {"contact_face": "(111)", "contact_strains_percent": [4.2, 0.3], "area_angstrom2": 38.0, "formula": "C132N25V29", "electron_barrier_eV": 4.4, "hole_barrier_eV": 0.9, "interface_energy_J_per_m2": 3.66, "rough_electron_barriers_at_the_semiconductors_upper_and_lower_faces_from_the_field_in_its_middle_eV": [4.58, 4.22], "k_mesh": [6, 4, 1], "largest_force_eV_per_angstrom": 0.238, "relaxation_settled": true, "thickest_mixed_layer_angstrom": 0.0, "contact_atoms": 54, "contact_atoms_over_3.6_angstrom_from_the_semiconductors": 35, "structure_from_the_learned_potential": {"lattice_angstrom": [[-5.035, 0.0, 0.0], [-2.518, -7.553, 0.0], [-0.613, -0.741, 33.308]], "species": ["V", "V", "V", "V", "V", "N", "N", "N", "N", "N", "V", "V", "V", "V", "V", "C", "C", "C", "C", "C", "C", "C", "C", "C", "C", "C", "C", "C", "C", "C", "C", "C", "C", "C", "C", "C", "C", "C", "C", "C", "C", "C", "C", "C", "C", "C", "C", "C", "C", "C", "C", "C", "C", "C", "C", "C", "C", "C", "C", "C", "C", "C", "C", "C", "C", "C", "C", "C", "C", "C", "C", "C", "C", "C", "C", "C", "C", "C", "C", "C", "C", "C", "C", "C", "C", "C", "C", "C", "C", "C", "C", "C", "C", "C", "C", "C", "C", "C", "C", "C", "C", "C", "C", "C", "C", "C", "C", "C", "C", "C", "C", "C", "C", "C", "C", "C", "C", "C", "C", "C", "C", "C", "C", "C", "C", "C", "C", "C", "C", "C", "C", "C", "C", "C", "C", "C", "C", "C", "C", "C", "C", "C", "C", "C", "C", "C", "C", "V", "V", "V", "V", "N", "N", "N", "N", "N", "V", "V", "V", "V", "V", "N", "N", "N", "N", "N", "V", "V", "V", "V", "V", "N", "N", "N", "N", "N", "V", "V", "V", "V", "V", "N", "N", "N", "N", "N"], "cartesian_positions_angstrom": [[-0.831, -1.039, -12.911], [-5.917, -4.088, -12.846], [-3.443, -5.563, -12.614], [-5.917, -7.014, -12.582], [-3.464, -2.548, -12.558], [-1.611, -2.531, -11.577], [-4.292, -0.987, -11.537], [-4.187, -7.158, -11.535], [-6.74, -5.471, -11.517], [-4.299, -4.085, -11.513], [-2.525, -1.126, -10.57], [-2.526, -3.923, -10.57], [-4.98, -5.697, -10.478], [-2.447, -6.944, -10.461], [-4.94, -2.531, -10.276], [-1.34, -3.764, -8.894], [-3.8, -6.27, -8.892], [-1.346, -1.255, -8.893], [-6.293, -6.305, -8.888], [-3.687, -1.284, -8.867], [-3.698, -3.736, -8.865], [-3.779, -7.541, -8.042], [-3.772, -5.022, -8.04], [-6.299, -5.034, -8.042], [-1.265, -2.508, -8.031], [-6.287, -7.555, -8.036], [-3.756, -2.508, -8.0], [-2.514, -7.551, -7.125], [-2.516, -5.028, -7.11], [-5.037, -5.019, -7.126], [-5.037, -2.514, -7.111], [-2.514, 0.007, -7.108], [-2.509, -2.515, -7.081], [-2.514, -6.288, -6.241], [-5.046, -3.77, -6.22], [-5.038, -1.25, -6.231], [-5.035, -6.282, -6.234], [-2.514, -1.256, -6.218], [-2.518, -3.776, -6.212], [-6.297, -6.284, -5.346], [-3.774, -6.287, -5.347], [-6.301, -3.783, -5.326], [-3.783, -1.242, -5.333], [-3.784, -3.776, -5.333], [-1.258, -1.246, -5.333], [-3.785, -2.506, -4.451], [-6.297, -7.544, -4.45], [-3.774, -5.036, -4.454], [-6.298, -5.041, -4.449], [-3.768, -7.545, -4.453], [-1.256, -2.507, -4.448], [-5.036, -5.036, -3.561], [-5.036, -2.518, -3.561], [-2.518, -5.036, -3.561], [-2.518, -2.518, -3.561], [-2.518, 0.0, -3.561], [0.0, 0.0, -3.561], [-5.036, -3.777, -2.67], [-5.036, -1.259, -2.67], [-2.518, -3.777, -2.67], [-2.518, -1.259, -2.67], [-5.036, -6.294, -2.67], [-2.518, -6.294, -2.67], [-3.777, -6.294, -1.78], [-3.777, -3.777, -1.78], [-6.294, -6.294, -1.78], [-6.294, -3.777, -1.78], [-1.259, -1.259, -1.78], [-3.777, -1.259, -1.78], [-3.777, -5.036, -0.89], [-3.777, -2.518, -0.89], [-6.294, -5.036, -0.89], [-1.259, -2.518, -0.89], [-1.259, 0.0, -0.89], [-3.777, 0.0, -0.89], [-2.518, -7.553, 0.0], [-2.518, -5.036, 0.0], [-5.036, -7.553, 0.0], [-5.036, -5.036, 0.0], [-5.036, -2.518, 0.0], [-2.518, -2.518, 0.0], [-2.518, -6.294, 0.89], [-2.518, -3.777, 0.89], [-5.036, -6.294, 0.89], [-5.036, -3.777, 0.89], [-5.036, -1.259, 0.89], [-2.518, -1.259, 0.89], [-3.777, -1.259, 1.78], [-6.294, -6.294, 1.78], [-1.259, -1.259, 1.78], [-3.777, -6.294, 1.78], [-3.777, -3.777, 1.78], [-1.259, -3.777, 1.78], [-6.294, -7.553, 2.67], [-6.294, -5.036, 2.67], [-3.777, -7.553, 2.67], [-3.777, -5.036, 2.67], [-3.777, -2.518, 2.67], [-1.259, -2.518, 2.67], [-2.518, -2.518, 3.561], [-5.036, -7.553, 3.561], [-5.036, -2.518, 3.561], [-2.518, -7.553, 3.561], [-2.518, -5.036, 3.561], [-5.036, -5.036, 3.561], [-2.517, -3.778, 4.445], [-2.518, -1.258, 4.45], [-5.038, -3.783, 4.451], [-5.035, -1.259, 4.448], [-2.515, -6.287, 4.45], [-5.04, -6.297, 4.454], [-1.264, -3.78, 5.328], [-3.78, -1.256, 5.337], [-3.772, -3.781, 5.339], [-6.302, -6.297, 5.339], [-1.259, -1.254, 5.336], [-3.771, -6.294, 5.344], [-1.263, -2.523, 6.212], [-3.777, -2.516, 6.217], [-6.305, -5.034, 6.226], [-3.786, 0.007, 6.226], [-3.771, -5.04, 6.238], [-3.77, -7.554, 6.234], [-2.522, -0.007, 7.092], [-5.038, -5.019, 7.099], [-2.52, -2.547, 7.104], [-5.034, -2.487, 7.108], [-2.519, -5.054, 7.163], [-2.515, -7.541, 7.16], [-5.033, -6.294, 7.94], [-2.517, -1.31, 7.946], [-5.045, -3.722, 7.954], [-5.029, -1.22, 8.046], [-2.522, -3.812, 8.049], [-2.514, -6.298, 8.116], [-3.838, -3.763, 8.91], [-1.306, -1.266, 8.905], [-3.721, -1.274, 8.919], [-6.247, -3.749, 8.927], [-3.857, -6.289, 8.938], [-6.212, -6.291, 8.959], [-4.235, -5.013, 9.695], [-1.708, -0.017, 9.7], [-3.317, -0.026, 9.73], [-5.852, -5.004, 9.732], [-3.778, -2.529, 9.777], [-1.236, -2.492, 9.786], [-2.532, -3.186, 11.368], [-5.007, -1.967, 11.372], [-2.391, -0.224, 11.6], [-4.912, -4.835, 11.597], [-0.688, -0.323, 12.459], [-3.203, -4.79, 12.447], [-3.256, -1.708, 12.463], [-5.8, -3.34, 12.483], [-5.716, -6.315, 12.501], [-3.921, -6.323, 13.559], [-4.006, -3.245, 13.575], [-1.678, -4.915, 13.582], [-4.205, -0.159, 13.588], [-1.567, -1.767, 13.734], [-2.357, -6.318, 14.879], [-4.887, -4.815, 14.754], [-2.383, -3.349, 14.812], [-4.895, -1.794, 14.807], [-2.372, -0.204, 14.805], [-3.124, -1.742, 15.788], [-0.721, -0.348, 16.07], [-5.655, -6.222, 16.048], [-3.379, -4.807, 16.051], [-5.64, -3.476, 16.029], [-3.994, -0.286, 17.131], [-3.986, -6.387, 17.168], [-6.607, -4.756, 17.138], [-4.016, -3.233, 17.144], [-1.54, -1.88, 17.065], [-2.324, -3.186, 18.395], [-4.977, -1.725, 18.289], [-2.232, -0.415, 18.288], [-2.217, -6.248, 18.252], [-4.821, -4.842, 18.139], [-3.241, -1.764, 19.478], [-0.608, -0.192, 19.469], [-5.639, -6.348, 19.427], [-3.203, -4.778, 19.449], [-5.639, -3.34, 19.421]]}, "structure_relaxed_in_r2scan": {"lattice_angstrom": [[-5.035, 0.0, 0.0], [-2.518, -7.553, 0.0], [-0.681, -0.736, 33.324]], "species": ["V", "V", "V", "V", "V", "N", "N", "N", "N", "N", "V", "V", "V", "V", "V", "C", "C", "C", "C", "C", "C", "C", "C", "C", "C", "C", "C", "C", "C", "C", "C", "C", "C", "C", "C", "C", "C", "C", "C", "C", "C", "C", "C", "C", "C", "C", "C", "C", "C", "C", "C", "C", "C", "C", "C", "C", "C", "C", "C", "C", "C", "C", "C", "C", "C", "C", "C", "C", "C", "C", "C", "C", "C", "C", "C", "C", "C", "C", "C", "C", "C", "C", "C", "C", "C", "C", "C", "C", "C", "C", "C", "C", "C", "C", "C", "C", "C", "C", "C", "C", "C", "C", "C", "C", "C", "C", "C", "C", "C", "C", "C", "C", "C", "C", "C", "C", "C", "C", "C", "C", "C", "C", "C", "C", "C", "C", "C", "C", "C", "C", "C", "C", "C", "C", "C", "C", "C", "C", "C", "C", "C", "C", "C", "C", "C", "C", "C", "V", "V", "V", "V", "N", "N", "N", "N", "N", "V", "V", "V", "V", "V", "N", "N", "N", "N", "N", "V", "V", "V", "V", "V", "N", "N", "N", "N", "N", "V", "V", "V", "V", "V", "N", "N", "N", "N", "N"], "cartesian_positions_angstrom": [[-0.805, -1.146, -12.929], [-5.935, -4.167, -12.696], [-3.485, -5.717, -12.615], [-5.894, -7.043, -12.546], [-3.417, -2.677, -12.546], [-1.607, -2.606, -11.545], [-4.263, -1.07, -11.583], [-4.176, -7.284, -11.51], [-6.818, -5.542, -11.468], [-4.288, -4.233, -11.478], [-2.492, -1.194, -10.564], [-2.524, -3.984, -10.531], [-4.997, -5.813, -10.513], [-2.42, -7.063, -10.443], [-4.942, -2.639, -10.414], [-1.253, -3.769, -8.897], [-3.804, -6.278, -8.897], [-1.229, -1.269, -8.904], [-6.321, -6.33, -8.881], [-3.788, -1.28, -8.883], [-3.783, -3.733, -8.868], [-3.766, -7.552, -8.048], [-3.789, -5.022, -8.048], [-6.294, -5.043, -8.056], [-1.246, -2.518, -8.029], [-6.302, -7.567, -8.028], [-3.775, -2.512, -8.005], [-2.521, -7.548, -7.113], [-2.522, -5.026, -7.131], [-5.042, -5.036, -7.126], [-5.034, -2.524, -7.101], [-2.515, -0.011, -7.124], [-2.509, -2.515, -7.105], [-2.519, -6.287, -6.239], [-5.037, -3.782, -6.226], [-5.04, -1.259, -6.232], [-5.036, -6.294, -6.244], [-2.51, -1.259, -6.232], [-2.515, -3.777, -6.232], [-6.293, -6.297, -5.344], [-3.778, -6.295, -5.345], [-6.294, -3.778, -5.335], [-3.777, -1.256, -5.345], [-3.776, -3.777, -5.336], [-1.257, -1.256, -5.336], [-3.777, -2.513, -4.452], [-6.295, -7.557, -4.452], [-3.777, -5.038, -4.453], [-6.294, -5.039, -4.452], [-3.776, -7.553, -4.45], [-1.259, -2.515, -4.449], [-5.036, -5.036, -3.561], [-5.036, -2.518, -3.561], [-2.518, -5.036, -3.561], [-2.518, -2.518, -3.561], [-2.518, 0.0, -3.561], [0.0, 0.0, -3.561], [-5.036, -3.777, -2.67], [-5.036, -1.259, -2.67], [-2.518, -3.777, -2.67], [-2.518, -1.259, -2.67], [-5.036, -6.294, -2.67], [-2.518, -6.294, -2.67], [-3.777, -6.294, -1.78], [-3.777, -3.777, -1.78], [-6.294, -6.294, -1.78], [-6.294, -3.777, -1.78], [-1.259, -1.259, -1.78], [-3.777, -1.259, -1.78], [-3.777, -5.036, -0.89], [-3.777, -2.518, -0.89], [-6.294, -5.036, -0.89], [-1.259, -2.518, -0.89], [-1.259, 0.0, -0.89], [-3.777, 0.0, -0.89], [-2.518, -7.553, 0.0], [-2.518, -5.036, 0.0], [-5.036, -7.553, 0.0], [-5.036, -5.036, 0.0], [-5.036, -2.518, 0.0], [-2.518, -2.518, 0.0], [-2.518, -6.294, 0.89], [-2.518, -3.777, 0.89], [-5.036, -6.294, 0.89], [-5.036, -3.777, 0.89], [-5.036, -1.259, 0.89], [-2.518, -1.259, 0.89], [-3.777, -1.259, 1.78], [-6.294, -6.294, 1.78], [-1.259, -1.259, 1.78], [-3.777, -6.294, 1.78], [-3.777, -3.777, 1.78], [-1.259, -3.777, 1.78], [-6.294, -7.553, 2.67], [-6.294, -5.036, 2.67], [-3.777, -7.553, 2.67], [-3.777, -5.036, 2.67], [-3.777, -2.518, 2.67], [-1.259, -2.518, 2.67], [-2.518, -2.518, 3.561], [-5.036, -7.553, 3.561], [-5.036, -2.518, 3.561], [-2.518, -7.553, 3.561], [-2.518, -5.036, 3.561], [-5.036, -5.036, 3.561], [-2.516, -3.775, 4.448], [-2.518, -1.253, 4.45], [-5.036, -3.782, 4.45], [-5.034, -1.26, 4.448], [-2.519, -6.294, 4.451], [-5.036, -6.295, 4.456], [-1.261, -3.774, 5.34], [-3.779, -1.258, 5.34], [-3.773, -3.778, 5.337], [-6.302, -6.293, 5.345], [-1.256, -1.258, 5.338], [-3.771, -6.296, 5.347], [-1.258, -2.515, 6.223], [-3.774, -2.518, 6.22], [-6.302, -5.034, 6.233], [-3.784, 0.002, 6.236], [-3.772, -5.036, 6.234], [-3.771, -7.555, 6.238], [-2.52, -0.012, 7.095], [-5.039, -5.021, 7.092], [-2.516, -2.548, 7.11], [-5.032, -2.486, 7.11], [-2.518, -5.056, 7.163], [-2.516, -7.535, 7.169], [-5.047, -6.29, 7.943], [-2.513, -1.313, 7.955], [-5.038, -3.72, 7.95], [-5.03, -1.226, 8.05], [-2.515, -3.814, 8.039], [-2.524, -6.294, 8.131], [-3.825, -3.762, 8.899], [-1.304, -1.273, 8.916], [-3.716, -1.284, 8.92], [-6.245, -3.756, 8.917], [-3.876, -6.29, 8.947], [-6.215, -6.294, 8.962], [-4.247, -5.004, 9.702], [-1.739, -0.02, 9.698], [-3.305, -0.03, 9.722], [-5.846, -5.005, 9.732], [-3.762, -2.54, 9.76], [-1.24, -2.509, 9.771], [-2.526, -3.345, 11.372], [-4.998, -2.02, 11.36], [-2.413, -0.307, 11.604], [-4.912, -4.892, 11.63], [-0.707, -0.426, 12.468], [-3.206, -4.899, 12.474], [-3.217, -1.806, 12.434], [-5.809, -3.402, 12.466], [-5.712, -6.403, 12.509], [-3.915, -6.417, 13.565], [-4.013, -3.307, 13.544], [-1.674, -5.034, 13.624], [-4.221, -0.301, 13.607], [-1.597, -1.901, 13.748], [-2.372, -6.438, 14.896], [-4.896, -4.913, 14.759], [-2.401, -3.471, 14.827], [-4.913, -1.875, 14.815], [-2.372, -0.295, 14.807], [-3.149, -1.853, 15.781], [-0.767, -0.447, 16.122], [-5.692, -6.345, 16.055], [-3.442, -4.895, 16.118], [-5.677, -3.624, 16.054], [-4.039, -0.397, 17.135], [-4.044, -6.501, 17.195], [-6.633, -4.873, 17.154], [-4.046, -3.283, 17.162], [-1.579, -1.975, 17.078], [-2.374, -3.235, 18.38], [-5.019, -1.815, 18.327], [-2.319, -0.521, 18.305], [-2.297, -6.364, 18.215], [-4.811, -4.895, 18.134], [-3.306, -1.851, 19.5], [-0.659, -0.266, 19.491], [-5.74, -6.408, 19.455], [-3.245, -4.875, 19.473], [-5.689, -3.455, 19.46]]}}, {"contact_face": "(111)", "contact_strains_percent": [5.1, -3.3], "area_angstrom2": 44.4, "formula": "C126N30V36", "electron_barrier_eV": 4.17, "hole_barrier_eV": 1.12, "interface_energy_J_per_m2": 3.6, "k_mesh": [6, 4, 1], "largest_force_eV_per_angstrom": 0.404, "relaxation_settled": false, "thickest_mixed_layer_angstrom": 0.0, "contact_atoms": 66, "contact_atoms_over_3.6_angstrom_from_the_semiconductors": 42, "structure_from_the_learned_potential": {"lattice_angstrom": [[2.518, 5.035, 0.0], [-7.553, 2.518, 0.0], [-1.479, 0.684, 29.877]], "species": ["V", "V", "V", "V", "V", "V", "N", "N", "N", "N", "N", "N", "V", "V", "V", "V", "V", "V", "C", "C", "C", "C", "C", "C", "C", "C", "C", "C", "C", "C", "C", "C", "C", "C", "C", "C", "C", "C", "C", "C", "C", "C", "C", "C", "C", "C", "C", "C", "C", "C", "C", "C", "C", "C", "C", "C", "C", "C", "C", "C", "C", "C", "C", "C", "C", "C", "C", "C", "C", "C", "C", "C", "C", "C", "C", "C", "C", "C", "C", "C", "C", "C", "C", "C", "C", "C", "C", "C", "C", "C", "C", "C", "C", "C", "C", "C", "C", "C", "C", "C", "C", "C", "C", "C", "C", "C", "C", "C", "C", "C", "C", "C", "C", "C", "C", "C", "C", "C", "C", "C", "C", "C", "C", "C", "C", "C", "C", "C", "C", "C", "C", "C", "C", "C", "C", "C", "C", "C", "C", "C", "C", "C", "C", "C", "V", "V", "V", "V", "V", "V", "N", "N", "N", "N", "N", "N", "V", "V", "V", "V", "V", "V", "N", "N", "N", "N", "N", "N", "V", "V", "V", "V", "V", "V", "N", "N", "N", "N", "N", "N", "V", "V", "V", "V", "V", "V", "N", "N", "N", "N", "N", "N"], "cartesian_positions_angstrom": [[-4.048, 4.735, -11.918], [-1.102, 4.485, -11.924], [0.586, 2.223, -11.891], [1.711, 4.578, -11.808], [-5.382, 2.047, -11.816], [-2.421, 2.197, -11.809], [0.222, 5.459, -10.699], [-3.978, 3.001, -10.669], [-6.931, 2.994, -10.678], [-2.601, 5.344, -10.668], [-5.512, 5.427, -10.634], [-0.936, 2.986, -10.649], [-3.762, 1.265, -9.681], [-4.014, 6.254, -9.673], [-0.958, 1.275, -9.631], [0.607, 3.707, -9.579], [-5.561, 3.677, -9.496], [-2.511, 3.665, -9.39], [-1.261, 5.119, -8.002], [-3.769, 5.123, -7.999], [1.248, 2.535, -7.997], [1.26, 5.066, -7.997], [-6.286, 2.481, -7.979], [-3.76, 2.428, -7.973], [-1.282, 2.446, -7.965], [-5.036, 5.042, -7.149], [-0.003, 5.039, -7.143], [-2.512, 5.044, -7.142], [-5.038, 7.552, -7.138], [0.001, 2.516, -7.133], [-5.034, 2.508, -7.134], [-2.523, 2.511, -7.118], [-2.515, 3.781, -6.227], [-5.031, 3.773, -6.229], [-0.002, 3.783, -6.225], [0.001, 1.252, -6.212], [-5.037, 6.3, -6.226], [-2.518, 6.298, -6.208], [-2.514, 1.25, -6.212], [-6.293, 3.775, -5.338], [-3.771, 3.781, -5.342], [-1.26, 3.773, -5.339], [1.261, 3.78, -5.342], [-1.252, 6.287, -5.334], [-3.778, 6.292, -5.336], [-1.266, 1.256, -5.33], [-6.295, 5.041, -4.452], [-1.259, 2.515, -4.444], [-3.778, 5.032, -4.443], [-6.292, 2.512, -4.446], [1.259, 5.04, -4.444], [-3.777, 2.516, -4.447], [-1.258, 5.029, -4.447], [0.0, 0.0, -3.561], [0.0, 2.518, -3.561], [-5.036, 2.518, -3.561], [-5.036, 5.036, -3.561], [0.0, 5.036, -3.561], [-2.518, 2.518, -3.561], [-2.518, 5.036, -3.561], [0.0, 1.259, -2.67], [0.0, 3.777, -2.67], [-5.036, 3.777, -2.67], [-5.036, 6.294, -2.67], [-2.518, 1.259, -2.67], [-2.518, 3.777, -2.67], [-2.518, 6.294, -2.67], [-3.777, 6.294, -1.78], [-6.294, 3.777, -1.78], [-3.777, 1.259, -1.78], [-3.777, 3.777, -1.78], [1.259, 3.777, -1.78], [-1.259, 1.259, -1.78], [-1.259, 3.777, -1.78], [-6.294, 2.518, -0.89], [1.259, 2.518, -0.89], [-3.777, 2.518, -0.89], [-3.777, 5.036, -0.89], [1.259, 5.036, -0.89], [-1.259, 2.518, -0.89], [-1.259, 5.036, -0.89], [-2.518, 5.036, 0.0], [-5.036, 2.518, 0.0], [0.0, 5.036, 0.0], [-2.518, 2.518, 0.0], [-5.036, 5.036, 0.0], [0.0, 0.0, 0.0], [0.0, 2.518, 0.0], [-2.518, 6.294, 0.89], [-5.036, 3.777, 0.89], [-2.518, 1.259, 0.89], [-2.518, 3.777, 0.89], [-5.036, 6.294, 0.89], [0.0, 1.259, 0.89], [0.0, 3.777, 0.89], [-1.259, 3.777, 1.78], [-3.777, 1.259, 1.78], [1.259, 3.777, 1.78], [-1.259, 1.259, 1.78], [-3.777, 3.777, 1.78], [-3.777, 6.294, 1.78], [-6.294, 3.777, 1.78], [-1.259, 5.036, 2.67], [-3.777, 2.518, 2.67], [1.259, 5.036, 2.67], [-1.259, 2.518, 2.67], [-3.777, 5.036, 2.67], [-6.294, 2.518, 2.67], [1.259, 2.518, 2.67], [0.0, 2.518, 3.561], [0.0, 5.036, 3.561], [-5.036, 5.036, 3.561], [0.0, 0.0, 3.561], [-2.518, 2.518, 3.561], [-2.518, 5.036, 3.561], [-5.036, 2.518, 3.561], [-2.516, 3.777, 4.442], [-5.039, 3.783, 4.443], [-0.004, 3.769, 4.45], [0.007, 1.247, 4.446], [-5.04, 6.301, 4.456], [-2.517, 6.305, 4.454], [-2.505, 1.253, 4.446], [-3.779, 3.788, 5.322], [-1.264, 3.786, 5.317], [1.249, 3.772, 5.323], [-3.773, 6.284, 5.329], [-6.294, 3.764, 5.34], [-3.759, 1.256, 5.336], [-1.253, 1.258, 5.341], [-3.777, 2.527, 6.238], [1.263, 5.03, 6.263], [-1.269, 2.532, 6.237], [1.257, 2.512, 6.249], [-6.288, 2.51, 6.252], [-3.775, 5.041, 6.261], [-1.264, 5.028, 6.257], [-5.019, 2.535, 7.094], [-0.022, 2.585, 7.089], [-2.521, 2.617, 7.092], [-5.039, 5.034, 7.104], [-5.022, 7.495, 7.118], [-0.001, 4.96, 7.123], [-2.512, 4.979, 7.123], [-4.084, 1.373, 8.602], [-1.025, 1.36, 8.552], [-5.546, 3.811, 8.672], [-4.605, 6.337, 8.755], [0.121, 3.774, 8.792], [-2.673, 3.739, 8.795], [-5.599, 2.07, 9.744], [1.527, 4.69, 9.779], [0.428, 2.015, 9.781], [-1.316, 4.665, 9.779], [-2.553, 2.01, 9.81], [-4.208, 4.59, 9.796], [-4.091, 2.84, 10.862], [-1.08, 2.922, 10.872], [-5.724, 5.489, 10.938], [-7.079, 2.805, 11.02], [-2.775, 5.485, 10.933], [-0.005, 5.389, 11.12], [-0.996, 1.251, 12.109], [0.314, 3.692, 12.168], [-2.651, 3.725, 12.11], [-5.62, 3.746, 12.12], [-1.472, 6.313, 12.159], [-4.268, 6.193, 12.174], [-1.187, 4.659, 13.288], [-2.515, 1.932, 13.318], [-5.449, 2.161, 13.368], [1.817, 4.624, 13.211], [-4.216, 4.475, 13.397], [0.367, 1.989, 13.429], [-1.138, 2.915, 14.47], [0.294, 5.316, 14.488], [-2.739, 5.38, 14.507], [-5.692, 5.41, 14.457], [-3.944, 2.843, 14.486], [-6.912, 2.821, 14.553], [-1.204, 6.213, 15.513], [-2.634, 3.655, 15.772], [-5.418, 3.719, 15.564], [-0.821, 1.255, 15.598], [-4.309, 6.14, 15.768], [0.354, 3.543, 15.664], [-1.112, 4.521, 16.761], [-2.366, 1.974, 16.876], [-5.316, 1.972, 16.849], [1.748, 4.548, 16.826], [-4.097, 4.489, 16.866], [0.596, 1.938, 16.87]]}, "structure_relaxed_in_r2scan": {"lattice_angstrom": [[2.518, 5.035, 0.0], [-7.553, 2.518, 0.0], [-1.543, 0.704, 29.875]], "species": ["V", "V", "V", "V", "V", "V", "N", "N", "N", "N", "N", "N", "V", "V", "V", "V", "V", "V", "C", "C", "C", "C", "C", "C", "C", "C", "C", "C", "C", "C", "C", "C", "C", "C", "C", "C", "C", "C", "C", "C", "C", "C", "C", "C", "C", "C", "C", "C", "C", "C", "C", "C", "C", "C", "C", "C", "C", "C", "C", "C", "C", "C", "C", "C", "C", "C", "C", "C", "C", "C", "C", "C", "C", "C", "C", "C", "C", "C", "C", "C", "C", "C", "C", "C", "C", "C", "C", "C", "C", "C", "C", "C", "C", "C", "C", "C", "C", "C", "C", "C", "C", "C", "C", "C", "C", "C", "C", "C", "C", "C", "C", "C", "C", "C", "C", "C", "C", "C", "C", "C", "C", "C", "C", "C", "C", "C", "C", "C", "C", "C", "C", "C", "C", "C", "C", "C", "C", "C", "C", "C", "C", "C", "C", "C", "V", "V", "V", "V", "V", "V", "N", "N", "N", "N", "N", "N", "V", "V", "V", "V", "V", "V", "N", "N", "N", "N", "N", "N", "V", "V", "V", "V", "V", "V", "N", "N", "N", "N", "N", "N", "V", "V", "V", "V", "V", "V", "N", "N", "N", "N", "N", "N"], "cartesian_positions_angstrom": [[-4.09, 4.725, -11.896], [-1.088, 4.512, -11.993], [0.628, 2.168, -11.895], [1.791, 4.631, -11.744], [-5.327, 2.03, -11.766], [-2.388, 2.191, -11.823], [0.22, 5.475, -10.686], [-3.966, 3.0, -10.687], [-6.926, 3.01, -10.634], [-2.596, 5.327, -10.696], [-5.512, 5.449, -10.603], [-0.916, 2.996, -10.675], [-3.763, 1.263, -9.692], [-4.003, 6.211, -9.68], [-0.965, 1.278, -9.627], [0.602, 3.685, -9.61], [-5.559, 3.664, -9.532], [-2.516, 3.657, -9.542], [-1.281, 4.951, -8.001], [-3.777, 5.049, -8.007], [1.238, 2.554, -7.999], [1.253, 5.055, -8.013], [-6.271, 2.519, -7.993], [-3.747, 2.52, -8.005], [-1.286, 2.579, -7.967], [-5.043, 5.04, -7.153], [-0.008, 5.019, -7.151], [-2.525, 5.017, -7.137], [-5.032, 7.558, -7.167], [-0.007, 2.534, -7.139], [-5.023, 2.521, -7.145], [-2.523, 2.522, -7.116], [-2.528, 3.773, -6.209], [-5.04, 3.782, -6.23], [-0.001, 3.779, -6.219], [-0.014, 1.259, -6.241], [-5.042, 6.308, -6.235], [-2.514, 6.293, -6.229], [-2.527, 1.252, -6.227], [-6.304, 3.78, -5.354], [-3.781, 3.784, -5.339], [-1.263, 3.776, -5.33], [1.253, 3.776, -5.341], [-1.264, 6.29, -5.342], [-3.784, 6.3, -5.349], [-1.263, 1.249, -5.346], [-6.293, 5.033, -4.451], [-1.26, 2.511, -4.45], [-3.778, 5.041, -4.45], [-6.294, 2.524, -4.454], [1.262, 5.032, -4.448], [-3.779, 2.522, -4.451], [-1.258, 5.035, -4.446], [0.0, 0.0, -3.561], [0.0, 2.518, -3.561], [-5.036, 2.518, -3.561], [-5.036, 5.036, -3.561], [0.0, 5.036, -3.561], [-2.518, 2.518, -3.561], [-2.518, 5.036, -3.561], [0.0, 1.259, -2.67], [0.0, 3.777, -2.67], [-5.036, 3.777, -2.67], [-5.036, 6.294, -2.67], [-2.518, 1.259, -2.67], [-2.518, 3.777, -2.67], [-2.518, 6.294, -2.67], [-3.777, 6.294, -1.78], [-6.294, 3.777, -1.78], [-3.777, 1.259, -1.78], [-3.777, 3.777, -1.78], [1.259, 3.777, -1.78], [-1.259, 1.259, -1.78], [-1.259, 3.777, -1.78], [-6.294, 2.518, -0.89], [1.259, 2.518, -0.89], [-3.777, 2.518, -0.89], [-3.777, 5.036, -0.89], [1.259, 5.036, -0.89], [-1.259, 2.518, -0.89], [-1.259, 5.036, -0.89], [-2.518, 5.036, 0.0], [-5.036, 2.518, 0.0], [0.0, 5.036, 0.0], [-2.518, 2.518, 0.0], [-5.036, 5.036, 0.0], [0.0, 0.0, 0.0], [0.0, 2.518, 0.0], [-2.518, 6.294, 0.89], [-5.036, 3.777, 0.89], [-2.518, 1.259, 0.89], [-2.518, 3.777, 0.89], [-5.036, 6.294, 0.89], [0.0, 1.259, 0.89], [0.0, 3.777, 0.89], [-1.259, 3.777, 1.78], [-3.777, 1.259, 1.78], [1.259, 3.777, 1.78], [-1.259, 1.259, 1.78], [-3.777, 3.777, 1.78], [-3.777, 6.294, 1.78], [-6.294, 3.777, 1.78], [-1.259, 5.036, 2.67], [-3.777, 2.518, 2.67], [1.259, 5.036, 2.67], [-1.259, 2.518, 2.67], [-3.777, 5.036, 2.67], [-6.294, 2.518, 2.67], [1.259, 2.518, 2.67], [0.0, 2.518, 3.561], [0.0, 5.036, 3.561], [-5.036, 5.036, 3.561], [0.0, 0.0, 3.561], [-2.518, 2.518, 3.561], [-2.518, 5.036, 3.561], [-5.036, 2.518, 3.561], [-2.518, 3.782, 4.452], [-5.035, 3.779, 4.457], [-0.002, 3.777, 4.456], [0.001, 1.257, 4.455], [-5.038, 6.293, 4.456], [-2.525, 6.293, 4.449], [-2.52, 1.256, 4.45], [-3.771, 3.784, 5.337], [-1.263, 3.782, 5.336], [1.252, 3.771, 5.344], [-3.782, 6.288, 5.34], [-6.293, 3.773, 5.345], [-3.781, 1.256, 5.323], [-1.258, 1.255, 5.334], [-3.771, 2.51, 6.227], [1.268, 5.04, 6.265], [-1.267, 2.516, 6.24], [1.244, 2.513, 6.268], [-6.282, 2.507, 6.261], [-3.778, 5.042, 6.267], [-1.256, 5.048, 6.257], [-5.0, 2.493, 7.084], [-0.037, 2.521, 7.108], [-2.527, 2.514, 7.103], [-5.048, 5.026, 7.11], [-5.017, 7.513, 7.119], [0.008, 5.047, 7.121], [-2.51, 5.053, 7.115], [-4.003, 1.372, 8.624], [-0.968, 1.391, 8.65], [-5.483, 3.792, 8.692], [-4.559, 6.374, 8.777], [0.145, 3.842, 8.804], [-2.635, 3.761, 8.78], [-5.56, 2.026, 9.728], [1.559, 4.704, 9.776], [0.479, 2.017, 9.745], [-1.275, 4.69, 9.761], [-2.531, 2.049, 9.831], [-4.162, 4.571, 9.742], [-4.104, 2.869, 10.845], [-1.076, 2.947, 10.862], [-5.729, 5.494, 10.867], [-7.062, 2.836, 11.013], [-2.783, 5.373, 10.934], [0.032, 5.459, 11.155], [-0.955, 1.293, 12.112], [0.327, 3.714, 12.14], [-2.648, 3.729, 12.112], [-5.604, 3.757, 12.121], [-1.489, 6.352, 12.13], [-4.282, 6.177, 12.13], [-1.187, 4.73, 13.284], [-2.512, 1.924, 13.334], [-5.481, 2.18, 13.358], [1.805, 4.619, 13.192], [-4.227, 4.472, 13.435], [0.333, 2.065, 13.471], [-1.163, 2.973, 14.474], [0.297, 5.323, 14.492], [-2.761, 5.385, 14.474], [-5.697, 5.415, 14.46], [-3.929, 2.793, 14.515], [-6.964, 2.831, 14.521], [-1.239, 6.113, 15.563], [-2.633, 3.788, 15.774], [-5.444, 3.661, 15.495], [-0.84, 1.291, 15.565], [-4.294, 6.126, 15.707], [0.351, 3.552, 15.666], [-1.066, 4.521, 16.824], [-2.393, 2.003, 16.851], [-5.363, 1.984, 16.846], [1.761, 4.558, 16.843], [-4.199, 4.494, 16.858], [0.549, 1.922, 16.862]]}}], "notes_on_the_results": {"notes": ["the relaxation of cell 3 stopped before it had settled, so those values aren't a fully relaxed interface's", "the search could add or remove atoms at the chemical potentials given, as if from a reservoir, and the interface energy includes what that gained; had the two crystals been their only source, with pure elements left over, the same cells would give 4.68 J/m², or less if those elements reacted in turn"]}, "run_times": ["structure search with the learned potential PET-MAD, 5 runs (158 to 219 atoms): 578 to 1,540 s each on 16 vCPUs (AMD EPYC, Intel Xeon).", "r²SCAN relaxation in our DFT code, 3 runs (186 to 219 atoms): 302 to 917 s each on 16 vCPUs (AMD EPYC, Intel Xeon).", "r²SCAN single point in our DFT code (219 atoms): 906 s on 16 vCPUs (AMD EPYC).", "r²SCAN single point in our DFT code, 2 runs (186 to 192 atoms): 123 to 128 s each on 16 vCPUs (AMD EPYC)."]}